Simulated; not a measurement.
{"formula": "La2Ni3RuSn4", "space_group": "P-4m2", "property": "Mössbauer parameters", "of": {"nucleus": "99Ru"}, "method": {"name": "r²SCAN", "program": "dft", "known_error": "In our tests its isomer shifts missed 11 measured ones by 0.06 mm/s on average, of a range of 1.9."}, "notes": ["The parameters are for atoms at rest. Velocities are for the γ ray of 89.4 keV. The coupling is eQVzz, for the excited level's tabulated quadrupole moment Q of +231 mb (Stone, IAEA, INDC(NDS)-0833, 2021).", "The isomer shift is against Ru metal, from the density at the nucleus by a straight line that is fitted to the measured shifts of 11 sites. Four of those are complex ions, which we calculated in salts of our own choice. We haven't compared this nucleus's calculated couplings with measured ones.", "Spin–orbit coupling is left out, which can move the gradients at and beside Sn. In our tests it moved some heavy elements' by next to nothing, and Bi's in Bi₂Se₃ by over half."], "structure": {"cell": {"a": 4.434, "c": 10.49}, "sites": [["La", "2g", 0, 0.5, 0.2477], ["Ni", "1a", 0, 0, 0], ["Ni", "2g", 0, 0.5, 0.6261], ["Ru", "1b", 0.5, 0.5, 0], ["Sn", "1c", 0.5, 0.5, 0.5], ["Sn", "1d", 0, 0, 0.5], ["Sn", "2g", 0, 0.5, 0.8681]], "relaxed_in": "r²SCAN", "starting_structure": "a calculated one from the Alexandria database"}, "values": {"sites": {"Ru": {"isomer_shift_mm_per_s": -0.48, "quadrupole_coupling_mm_per_s": -0.27, "Vzz_1e21_V_per_m2": -3.53, "asymmetry": 0, "Vzz_axis": "along c"}}}, "ground_state": {"method": "r²SCAN", "program": "dft", "energy_above_hull_meV_per_atom": 36, "magnetic_order": "none"}, "notes_on_the_results": {"notes": ["By Löwdin's projections, Ru's d orbitals hold 7.57 electrons, and dxy + dx²−y² − (dxz + dyz)/2 − dz² is −0.15, with z along the axis of Vzz. These counts move charge from anions to cations, so they compare only between sites with like neighbours, and to about 0.03 electron. A positive imbalance makes Vzz more positive, but uneven p orbitals, which aren't counted, often outweigh it."]}, "run_times": {"this_property": ["r²SCAN single point with electric field gradients, 2 runs (10 atoms): 20 s (968 k-points) and 46 s (1,960 k-points) on 16 vCPUs (AMD EPYC).", "r²SCAN single point (10 atoms, 432 k-points): 61 s on 4 vCPUs (AMD EPYC).", "Together these used 22 vCPU-minutes."]}}